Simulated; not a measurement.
{"reaction": "Ti(SiCl3)Cl3 → TiCl3 + SiCl3", "what": "Loss of SiCl3 from trichloro(trichlorosilyl)titanium as a radical, in the gas", "ligands": {"SiCl3": "trichlorosilyl"}, "about": "Each species is calculated as one uncharged molecule in vacuum, in its lowest form found, whatever its form in a real solid, liquid or vapour. Molecules are chosen to fill series, and some have never been made.", "series": ["Loss of SiCl3 from M(SiCl3)Cl3 as a radical, in the gas", "Loss of X from TiCl3X as a radical, in the gas"], "method": {"program": "The DFT code, in Gaussian basis sets, with all electrons and scalar relativity (X2C).", "structures": "Shapes, conformers and spins were searched with the learned potential OrbMol-v2. The lowest few of each spin were then relaxed in PBE0-D3(BJ), which also gave the harmonic vibrations. That used x2c-TZVPPall on C and H, and the energies' basis on other atoms.", "energies": "Single points on those structures, each with a search for lower electronic states, in x2c-TZVPPall (quadruple zeta from K on) with added diffuse functions, and with no counterpoise correction. Open shells are unrestricted, and so is a singlet where that lowers it. Each species has the spin that is lowest in ωB97M-V, which is the main method. ωB97M(2) is a double hybrid. Its second-order term can fail badly for a partly filled d shell, above all in the first row.", "CCSD(T)": "On restricted Hartree–Fock orbitals, in x2c-TZVPPall, plus MP2's change on going to x2c-QZVPPall with added diffuse functions. Hf to Hg instead have cc-pwCVTZ-PP and cc-pwCVQZ-PP, with core potentials. The valence is correlated, with any shells just under it, and the rest is frozen. It isn't extrapolated to a complete basis.", "thermal_terms": "An ideal gas at 1 bar, of rigid rotors with PBE0-D3(BJ)'s unscaled harmonic vibrations. The entropy of modes under about 100 cm⁻¹ is damped by Grimme's formula. Only one conformer counts, so entropies and free energies of floppy molecules are rough. All the methods share these terms, and the spin–orbit shift.", "charges_and_bond_orders": "Intrinsic charges and spin populations come from the DFT code's own form of intrinsic atomic orbitals, and bond orders are Wiberg–Mayer indices in similar orbitals.", "spin_orbit_coupling": "Only degenerate radicals' first-order lowering is counted, from their PBE0 orbitals, or for a free atom from the DFT code's built-in PBE atom."}, "check_against_measurements": "This reaction counts as unchecked, as the check had too few cases like it. On 30 measured transition metals' bond enthalpies (nearly all to F, Cl or methyl, and none of them to Zr or Hf), ωB97M-V is off by a mean of 18 kJ/mol (4.8%), and passes the marks that were set beforehand.", "check_of_the_search": "Of 139 random reactions that were searched again, with 2.5 times the effort and other random starts, 0 of 263 species and 2 of 32 saddles came out over 4 kJ/mol lower. The largest fall in a barrier was 41 kJ/mol (13%). The reaction enthalpies moved by a mean of 0.1 kJ/mol (0.04%). That leaves out 1 whose repeat hadn't ended.", "products_less_reactants": {"enthalpy_at_298_K_kJ_per_mol": {"ωB97M-V": 157.8, "PBE0-D3(BJ)": 161.9, "r²SCAN-D4": 173.8, "ωB97M(2)": 179.7, "CCSD(T)": 180.3}, "agreement": "The 5 values agree on its sign. They span 23 kJ/mol, or 14% of ωB97M-V's.", "its_parts_kJ_per_mol": {"ωB97M-V electronic energy": 163.7, "spin–orbit shift": 0.0, "PBE0-D3(BJ) zero-point energy": -4.3, "heating to 298 K": -1.6}, "PBE0-D3(BJ)_entropy_at_298_K_J_per_mol_K": 182, "ωB97M-V_Gibbs_energy_at_1_bar_kJ_per_mol": {"298 K": 104, "500 K": 63, "700 K": 23}, "D3(BJ)_dispersion's_part_of_PBE0's_value_kJ_per_mol": 21.3}, "the_broken_bond_in_PBE0-D3(BJ)": {"ligand": "SiCl3", "distances_Å": {"Ti–Si": 2.553}, "bond_order": 0.77, "relaxed_force_constant_N_per_m": 128, "ligand's_intrinsic_charge_e": -0.16, "ligand's_Bader_charge_e": -0.23, "electronic_energy_to_part_the_unrelaxed_fragments_kJ_per_mol": 175, "their_relaxation_afterwards_kJ_per_mol": {"the rest": -7, "the ligand": 0}}, "ceilings_on_the_rate": {"method": "A rough ceiling, as no path was searched: the equilibrium constant, times the rate at which the two products would rejoin if every collision of hard spheres 5 Å across did so, and at most kT/h. A barrier to rejoining, a change of spin or the need to line up makes the real rate lower, perhaps by powers of ten. It's the forward rate alone, in the high-pressure limit, so a small molecule at a reactor's pressure can be far slower, and a surface far faster. The rates aren't checked against measurements, and an error of 10 kJ/mol changes one 8-fold at 300 °C. The methods share their entropies, whose error can be tenfold too, and isn't in the spread.", "200 °C": {"log10_of_the_rate_per_s": {"ωB97M-V": 2.1, "PBE0-D3(BJ)": 1.6, "r²SCAN-D4": 0.3, "ωB97M(2)": -0.4, "CCSD(T)": -0.4}, "spread_across_methods_in_powers_of_ten": 2.5, "in_ωB97M-V": {"set_by": "the products' parting", "ΔH_kJ_per_mol": 155, "log10_of_the_prefactor_of_exp(−ΔH/RT)_per_s": 19.2}}, "300 °C": {"log10_of_the_rate_per_s": {"ωB97M-V": 5.2, "PBE0-D3(BJ)": 4.8, "r²SCAN-D4": 3.7, "ωB97M(2)": 3.2, "CCSD(T)": 3.1}, "spread_across_methods_in_powers_of_ten": 2.1, "in_ωB97M-V": {"set_by": "the products' parting", "ΔH_kJ_per_mol": 154, "log10_of_the_prefactor_of_exp(−ΔH/RT)_per_s": 19.2}}, "400 °C": {"log10_of_the_rate_per_s": {"ωB97M-V": 7.4, "PBE0-D3(BJ)": 7.0, "r²SCAN-D4": 6.1, "ωB97M(2)": 5.7, "CCSD(T)": 5.6}, "spread_across_methods_in_powers_of_ten": 1.7, "in_ωB97M-V": {"set_by": "the products' parting", "ΔH_kJ_per_mol": 152, "log10_of_the_prefactor_of_exp(−ΔH/RT)_per_s": 19.2}}}, "species": [{"species": "Ti(SiCl3)Cl3", "name": "trichloro(trichlorosilyl)titanium", "formula": "Cl6SiTi", "spin": "singlet", "starts_relaxed": {"by the learned potential": 16, "by DFT, until clearly higher": 3}, "in_PBE0-D3(BJ)": {"bonds_to_the_centre": [{"ligand": "SiCl3", "count": 1, "distances_Å": {"Ti–Si": 2.553}, "bond_order": 0.77, "relaxed_force_constant_N_per_m": 128, "ligand's_intrinsic_charge_e": -0.16}, {"ligand": "Cl", "count": 3, "distances_Å": {"Ti–Cl": 2.16}, "bond_order": 1.07, "relaxed_force_constant_N_per_m": 268, "ligand's_intrinsic_charge_e": -0.3}], "angles_degrees": {"Cl–Ti–Cl": [118], "Cl–Ti–Si": [99]}, "centre's_charge_e": {"intrinsic": 1.06, "Bader": 1.83}, "dipole_moment_D": 1.59, "highest_filled_level_eV": -8.2, "orbital_gap_eV": 4.45, "zero_point_energy_kJ_per_mol": 27.4, "entropy_at_298_K_J_per_mol_K": 472, "strongest_harmonic_infrared_bands_[cm⁻¹,km/mol]": [[175, 4], [183, 34], [392, 52], [525, 288], [580, 303]], "atoms_Å": "Ti 0.000 0.000 0.000; Cl -1.009 -3.648 -0.141; Si -1.567 -1.820 -0.866; Cl -1.520 -1.891 -2.908; Cl -3.489 -1.449 -0.275; Cl -0.338 -0.254 2.118; Cl -0.910 1.705 -0.965; Cl 1.855 -0.746 -0.818"}}, {"species": "TiCl3", "name": "titanium trichloride", "formula": "Cl3Ti", "spin": "doublet", "⟨S²⟩_in_ωB97M-V": 0.753, "starts_relaxed": {"by the learned potential": 16, "by DFT, until clearly higher": 5}, "in_PBE0-D3(BJ)": {"bonds_to_the_centre": [{"ligand": "Cl", "count": 3, "distances_Å": {"Ti–Cl": 2.19}, "bond_order": 0.99, "relaxed_force_constant_N_per_m": 248, "ligand's_intrinsic_charge_e": -0.4}], "angles_degrees": {"Cl–Ti–Cl": [120]}, "centre's_charge_e": {"intrinsic": 1.18, "Bader": 1.81}, "centre's_intrinsic_spin_population": 1.08, "dipole_moment_D": 0.0, "highest_filled_level_eV": -7.67, "orbital_gap_eV": 4.49, "zero_point_energy_kJ_per_mol": 9.9, "entropy_at_298_K_J_per_mol_K": 333, "strongest_harmonic_infrared_bands_[cm⁻¹,km/mol]": [[503, 340]], "atoms_Å": "Ti 0.000 0.000 0.000; Cl 0.498 -2.129 0.122; Cl -1.982 0.623 -0.694; Cl 1.484 1.506 0.572"}}, {"species": "SiCl3", "name": "trichlorosilyl radical", "formula": "Cl3Si", "smiles": "Cl[Si](Cl)Cl", "spin": "doublet", "⟨S²⟩_in_ωB97M-V": 0.752}], "run_times": ["search over shapes, conformers and spins, with the learned potential OrbMol-v2, 3 runs (4 to 8 atoms): 11 to 31 s each on 4 vCPUs (AMD EPYC).", "PBE0-D3(BJ) relaxations and vibrations, in the DFT code (8 atoms): 527 s on 8 vCPUs (AMD EPYC).", "single points in four functionals, with PBE0's charges and bond orders, in the DFT code (8 atoms): 179 s on 8 vCPUs (AMD EPYC).", "PBE0-D3(BJ) relaxations and vibrations, in the DFT code, 2 runs (4 atoms): 72 to 280 s each on 4 vCPUs (AMD EPYC).", "single points in four functionals, with PBE0's charges and bond orders, in the DFT code, 2 runs (4 atoms): 17 to 59 s each on 4 vCPUs (AMD EPYC).", "CCSD(T) in a triple-zeta basis, and MP2 in a quadruple-zeta one, in the DFT code (8 atoms): 217 s on 16 vCPUs (AMD EPYC).", "CCSD(T) in a triple-zeta basis, and MP2 in a quadruple-zeta one, in the DFT code, 2 runs (4 atoms): 16 to 104 s each on 8 vCPUs (AMD EPYC).", "PBE0-D3(BJ) single points of the two unrelaxed fragments, in the DFT code (4 atoms): 13 s on 4 vCPUs (AMD EPYC)."]}